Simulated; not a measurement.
{"formula": "AgIn2", "space_group": "I4/mcm", "property": "vacancy", "of": {"defect": "Ag vacancy", "charge": 0}, "method": {"name": "r²SCAN supercell, relaxed in a fixed cell", "program": "dft", "known_error": "In 25 pure metals the vacancy's energy was 0.3 eV from the measured one on average and up to 1.1 eV off; no alloy or metallic compound was checked, and of magnetic compounds only two oxides, whose O vacancies were 0.3 and 0.9 eV too high."}, "notes": ["It is in a supercell of 48 atoms that repeats every 11.3 Å.", "In the compound the chemical potential of Ag is at most its element's, and wherever it is lower, the vacancy costs less by as much.", "The remaining notes are on the crystal's structure and ground state.", "A real form can lie above another if it is made at high pressure or temperature. DFT can also misrank two forms, as r²SCAN puts rutile above anatase, and hcp Co above bcc."], "structure": {"cell": {"a": 6.895, "c": 5.658}, "sites": [["Ag", "4a", 0, 0, 0.25], ["In", "8h", 0.1548, 0.6548, 0]], "relaxed_in": "r²SCAN", "starting_structure": "a measured one from the Crystallography Open Database"}, "values": {"formation_energy_with_its_atom_put_in_its_element_eV": 0.35, "the_same_with_no_atom_moved_eV": 0.54, "element_as": "fcc Ag (space group Fm-3m)", "change_of_net_moment_muB": 0.0}, "ground_state": {"method": "r²SCAN", "program": "dft", "energy_above_hull_meV_per_atom": 19, "magnetic_order": "none"}, "notes_on_the_results": {"notes": ["Relaxing moves the nearest atoms: 2 Ag by 0.05 Å inwards on average; 8 In by 0.12 Å inwards on average.", "The final run's finer k-points lowered the vacancy's energy by 0.10 eV, which is included. A learned potential (PET-OMat) gave DFT its first guess, and found no other low minimum by pushing the atoms around this vacancy.", "The remaining notes are on the crystal's structure and ground state.", "The crystal lies 19 meV per atom above another structure of this formula, one built by analogy with a form of AuIn₂, in space group Fm-3m."]}, "run_times": {"this_property": ["The learned potential PET-OMat, relaxations of a supercell with a vacancy (47 atoms, 1 defect position): 37 s on 16 vCPUs (AMD EPYC).", "r²SCAN relaxation in a fixed cell, 2 runs (3×3×3 k-mesh, 4 steps): 33 s (48 atoms) and 37 s (47 atoms) on 16 vCPUs (AMD EPYC).", "r²SCAN single point, 4 runs (47 atoms): from 26 s (3×3×3 k-mesh) to 61 s (5×5×5 k-mesh) on 16 vCPUs (AMD EPYC), summing to 3.2 min.", "r²SCAN single point, 2 runs (6 atoms): 6 s (6×6×6 k-mesh) and 12 s (10×10×10 k-mesh) on 4 vCPUs (AMD EPYC).", "Together these used 81 vCPU-minutes.", "Its runs, timed or not, include those on the perfect crystal, but not any shared ones behind its element's energy."]}}